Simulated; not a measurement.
{"formula": "BaNi3V2O8(OH)2", "space_group": "R-3m", "property": "surface energy and band edges", "of": {"face": "(0 1 -1 5)", "terminations": ["half a plane of Ni, with 2 O at 0.43 Å and OH at 0.62 Å beneath it as cut", "half a plane of Ni, with 2 O at 0.43 Å and O at 0.58 Å beneath it as cut"]}, "method": {"name": "r²SCAN+U (U = 2.4 eV on Ni and 1 eV on V) on a slab, with HSE06 for the band edges that are marked so", "program": "dft", "known_error": "Magnets with a gap are untested, and on ten faces of other crystals ionisation energies were on average 0.8 eV too low in r²SCAN and 0.4 eV off in HSE06, and up to 1.7 and 1.1 too low. No slab in those tests had a U."}, "notes": ["The slab was started in the crystal's magnetic order, and no other was tried at the face.", "The band edges are the crystal's own, and leave out the face's states in the gap, which either side may hold.", "The moments are sizes, for each element's outermost atoms, however deep those lie. Each is within a sphere whose radius is about 0.4 of its atom's shortest bond, so a change in that bond at the face changes the value by that alone.", "The cut leaves half of one plane on each side, and a face that ends in a whole plane can have very different values.", "The slab's two sides differ, so its energy and stress are their means, and any pair of numbers is in the order of the terminations.", "With a U, the d or f electrons at a face may have several states, and no other was sought.", "The slab is bare and stoichiometric. A learned potential (PET-OMat) chose its cut and starting positions, from which r²SCAN+U relaxed it, with its middle held. A reconstruction may have been missed.", "The remaining notes are on the crystal's structure and ground state.", "In our tests on oxides of divalent Mn or Ni, the gap in r²SCAN with a U was mostly too narrow, by up to 1.8 eV.", "r²SCAN+U can choose the wrong magnetic order, or give one to a crystal that really has none."], "caution": "Some of these results are doubtful; see the notes after them.", "values": {"mean_surface_energy_J_per_m2": 0.77, "ionisation_energy_eV": [5.92, 5.94], "electron_affinity_eV": [3.19, 3.21], "ionisation_energy_hse06_eV": [6.57, 6.59], "electron_affinity_hse06_eV": [2.74, 2.76], "empty_surface_states_below_conduction_bottom_eV": 0.68, "mean_tensile_surface_stress_averaged_over_directions_N_per_m": 0.3, "outer_atoms_move_out_from_slab_middle_A": [{"Ni": -0.33}, {"Ni": -0.33}], "moment_within_spheres_of_topmost_atoms_μB": [{"Ni": 1.53}, {"Ni": 1.54}], "their_moment_within_spheres_in_the_crystal_μB": [{"Ni": 1.67}, {"Ni": 1.67}]}, "structure": {"cell": {"a": 5.868, "c": 20.981}, "sites": [["Ba", "3a", 0, 0, 0], ["Ni", "9d", 0.5, 0, 0.5], ["V", "6c", 0, 0, 0.4153], ["O", "6c", 0, 0, 0.2123], ["O", "6c", 0, 0, 0.336], ["O", "18h", 0.1632, 0.8368, 0.5593], ["H", "6c", 0, 0, 0.2592]], "relaxed_in": "r²SCAN+U (U = 2.4 eV on Ni and 1 eV on V)", "starting_structure": "a calculated one from the Materials Project", "slab": {"atoms": 216, "thickness_A": 19.4, "surface_cell": {"a": 11.37, "b": 11.73, "gamma": 75.1}}}, "ground_state": {"method": "r²SCAN+U", "program": "dft", "energy_above_hull_meV_per_atom": 0, "magnetic_order": "antiferromagnetic"}, "notes_on_the_results": {"notes": ["Relaxing moves H atoms by up to 1.6 Å, so the values are of a face that has rearranged, and may no longer end as it was cut.", "The cut breaks 10.9 Ni–O (1.95 to 2.12 Å) and 3.1 Ba–O (2.84 Å) bonds per nm², besides 3.1 Ba–O (3.37 to 3.40 Å) and 3.1 O–H (1.61 Å) contacts, for the two new faces together.", "The remaining notes are on the crystal's structure and ground state.", "The crystal's relaxation began in space group C2/m with 18 atoms in the primitive cell, and ended within 0.03 Å of the higher symmetry of space group R-3m."]}, "run_times": {"this_property": ["The learned potential PET-OMat, first guess at the structure, which DFT may not use (36 atoms): 11 s on 4 vCPUs (Intel Xeon).", "The learned potential PET-OMat, screening and relaxations of candidate slabs, 5 runs: from 8 s (at most 96 atoms) to 23 min (at most 200 atoms, 9 faces) on 16 vCPUs, summing to 35 min.", "r²SCAN+U relaxation in a fixed cell, 6 runs (spin-polarised, cell with vacuum): from 99 s (72 atoms, 6 k-points, 6 steps) to 11 min (216 atoms, 4 k-points, 7 steps) on 16 vCPUs (AMD EPYC), summing to 32 min.", "r²SCAN+U single point, 15 runs (spin-polarised): from 27 s (36 atoms, 36 k-points) to 9.2 min (216 atoms, 4 k-points, cell with vacuum) on 16 vCPUs (AMD EPYC), summing to 52 min.", "r²SCAN+U single point (216 atoms, 25 k-points, spin-polarised, cell with vacuum): 49 min on 32 vCPUs (Intel Xeon).", "r²SCAN+U single point with band energies, 4 runs (spin-polarised): from 16 s (36 atoms, 18 k-points, bands at 1 k-point) to 21 min (216 atoms, 4 k-points, bands at 14 k-points, cell with vacuum) on 16 vCPUs (AMD EPYC), summing to 35 min.", "HSE06 single point with band energies (36 atoms, 18 k-points, bands at 3 k-points, spin-polarised): 2.6 min on 16 vCPUs (AMD EPYC).", "HSE06 single point, 3 runs (spin-polarised, cell with vacuum): from 5.3 min (72 atoms, 6 k-points) to 31 min (144 atoms, 4 k-points) on 16 vCPUs (AMD EPYC), summing to 43 min.", "Together these used 79 vCPU-hours.", "These runs were for 4 cuts of its faces together."]}}